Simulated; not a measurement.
{"formula": "Bi2V3(PO4)6", "space_group": "P1", "property": "refractive index and optical absorption", "method": {"name": "r²SCAN+U by independent particles, moved to HSE06's gap, without excitons, local fields, phonons or spin–orbit coupling", "program": "dft", "known_error": "We have no test on magnets, and in our tests on 54 other crystals with direct gaps over 1.2 eV, it missed the refractive index measured below the gap by 3% on average."}, "notes": ["HSE06 can hold up moments and open a false gap in a compound that is really a metal, as many with one d electron or a mixed valence are.", "The onsets share the error of HSE06's gap. In our tests on seven magnetic oxides of Ti or V, HSE06's gap was 0.9 to 2.2 eV wider than the measured one.", "Coordinates of k are in the reciprocal axes of the conventional cell.", "The remaining notes are on the crystal's structure and ground state.", "r²SCAN+U can choose the wrong magnetic order, or give one to a crystal that really has none.", "A U can give moments to a compound with one d electron that really has none, as it does the metal SrVO₃, and VO₂, whose ions really pair.", "With a U, an order of the d orbitals can distort a crystal far more than it really does."], "caution": "Some of these results are doubtful; see the notes after them.", "structure": {"cell": {"a": 8.288, "b": 8.337, "c": 8.832, "alpha": 117.53, "beta": 90.17, "gamma": 119.81}, "sites": [["Bi", "1a", 0, 0, 0], ["Bi", "1a", 0.4731, 0.9533, 0.4193], ["V", "1a", 0.1439, 0.3106, 0.4631], ["V", "1a", 0.6306, 0.2835, 0.9193], ["V", "1a", 0.8387, 0.6909, 0.5237], ["P", "1a", 0.0103, 0.7833, 0.2351], ["P", "1a", 0.2252, 0.8088, 0.7424], ["P", "1a", 0.4471, 0.4762, 0.2371], ["P", "1a", 0.5778, 0.5247, 0.7436], ["P", "1a", 0.7594, 0.2276, 0.234], ["P", "1a", 0.9309, 0.1726, 0.7437], ["O", "1a", 0.0109, 0.2067, 0.5874], ["O", "1a", 0.0901, 0.2878, 0.909], ["O", "1a", 0.0954, 0.8564, 0.6653], ["O", "1a", 0.0995, 0.006, 0.2482], ["O", "1a", 0.176, 0.7577, 0.2673], ["O", "1a", 0.1817, 0.5839, 0.6002], ["O", "1a", 0.1837, 0.833, 0.915], ["O", "1a", 0.2433, 0.3618, 0.2632], ["O", "1a", 0.3885, 0.4203, 0.6034], ["O", "1a", 0.4343, 0.9749, 0.757], ["O", "1a", 0.4508, 0.3195, 0.0591], ["O", "1a", 0.4974, 0.6876, 0.2518], ["O", "1a", 0.5299, 0.3421, 0.781], ["O", "1a", 0.5639, 0.0882, 0.256], ["O", "1a", 0.584, 0.5222, 0.3884], ["O", "1a", 0.6523, 0.7419, 0.9136], ["O", "1a", 0.7221, 0.2022, 0.0503], ["O", "1a", 0.7432, 0.5495, 0.6576], ["O", "1a", 0.7867, 0.2387, 0.757], ["O", "1a", 0.8095, 0.9256, 0.6712], ["O", "1a", 0.8573, 0.5931, 0.0552], ["O", "1a", 0.8727, 0.4682, 0.3742], ["O", "1a", 0.8941, 0.1539, 0.2507], ["O", "1a", 0.9139, 0.809, 0.3828]], "relaxed_in": "r²SCAN+U (U = 1 eV on V)", "starting_structure": "a calculated one from the Materials Project"}, "values": {"refractive_index_at_long_wavelengths": 1.94, "electronic_permittivity": 3.77, "refractive_index_at_589_nm": 2.22, "refractive_index_at_589_nm_by_polarisation": {"at 13° from a": 1.98, "at 42° from c": 2.13, "at 32° from b": 2.57}, "birefringence_at_long_wavelengths": 0.099, "birefringence_at_589_nm": 0.588, "abbe_number": null, "onset_of_direct_absorption_at_1_per_μm_eV": 2.14, "onset_above_band_gap_eV": 0.02, "onset_of_direct_absorption_at_10_per_μm_eV": 3.74, "direct_absorption_at_589_nm_per_μm": 0, "efficiency_of_an_ideal_solar_cell_0.5_μm_thick_by_direct_absorption_percent": 12.9}, "ground_state": {"method": "r²SCAN+U", "program": "dft", "energy_above_hull_meV_per_atom": 74, "magnetic_order": "ferromagnetic", "kind_of_order_is_decided_in_this_method": false}, "notes_on_the_results": {"notes": ["Every transition is moved up by 1.57 eV, which makes the least direct gap 2.14 eV, as in HSE06. The band gap in HSE06 is 2.12 eV, and without phonons nothing is absorbed between the two.", "The transition across r²SCAN+U's least direct gap, at the zone-boundary point k = (0, 0.5, 0), is forbidden or nearly so: its Kane energy 2|p|²/m is under 0.01 eV. No transition at that point up to 3.0 eV higher has a mean Kane energy of 1 eV.", "Some polarisation reaches 1 per μm at 2.14 eV, and each has done so by 2.76 eV. But they don't all reach it at once until 3.44 eV.", "Up to 9 eV, the mean ε₂, smoothed by 0.1 eV, has peaks of 0.75 at 2.2 eV, 2.2 at 4.8 eV and 3.3 at 7.8 eV.", "The mean index doesn't rise from 656 nm to 486, where it is 2.05 and 1.79, so it has no Abbe number.", "The mean indices, the absorption, its onsets and the efficiency are from n and k averaged over the three principal polarisations, whose permittivities are the eigenvalues of the complex tensor. The electronic permittivity is the mean of those eigenvalues in the static limit, and so needn't be the mean index squared.", "Sunlight (AM1.5G) offers 12.1 mA/cm² above the band gap of 2.12 eV, of which a film 500 nm thick on a mirror, with no reflection at its front, absorbs 7.8. With only the radiative loss of a perfect absorber with that gap, a film's efficiency would be 12.9%. That is as uncertain as the absorption near the edge.", "The shift exceeds the gap that it corrects, so the strength of the absorption near the edge is uncertain. Where that absorption is strong, the index is uncertain too, even at long wavelengths. In a magnet one shift for all transitions is crude, and those within an ion's own shell, which colour many such crystals, are missing. If p, d or f levels of Bi form a band edge, spin–orbit coupling mixes them, which can brighten a weak or forbidden transition, though not one that parity forbids, and can shrink the spread between polarisations.", "The remaining notes are on the crystal's structure and ground state.", "The crystal's relaxation began in space group R3 with 35 atoms in the primitive cell, and didn't keep that symmetry.", "Started from a learned potential's guess instead, DFT relaxes the crystal into another form, with space group P1 and 13.08 Å³ per atom, which is 6 meV per atom lower, and which the energy above the hull doesn't count.", "The magnetic order is undecided, since an order that lay near or below parallel spins in rougher runs has no final run on this structure."]}, "run_times": {"this_property": ["HSE06 single point with band energies (35 atoms, 3×3×3 k-mesh, bands at 8 k-points, spin-polarised): 3.5 min on 32 vCPUs (Intel Xeon).", "r²SCAN+U single point with independent-particle optics (35 atoms, 108 k-points, 237 bands, k·p interpolation between the k-points, spin-polarised): 8.8 min on 16 vCPUs (Intel Xeon).", "r²SCAN+U single point with independent-particle optics (35 atoms, 108 k-points, 1 k-point for the optics, 59 empty bands, spin-polarised): 6.4 min on 16 vCPUs (Intel Xeon).", "Together these used 5.9 vCPU-hours."]}}